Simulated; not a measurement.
{"formula": "Au5SnGe", "space_group": "P4/mmm", "property": "relaxed structure and formation energy", "method": {"name": "r²SCAN", "program": "our DFT code", "known_error": "On alloys and other crystals with few anions or none in our tests, it missed measured formation enthalpies by 0.05 eV per atom and volumes by 1.5% on average. Its competing phases and elements may have used any of our builds. Put on one zero, their energies agreed within 0.13 meV per atom in nine of ten, but about one magnetic run in fifty ended in another state."}, "notes": ["The values with spin–orbit coupling rest on a further run, with no atom moved. All the others leave it out. In our tests on six compounds, our DFT code and VASP differed by 0.01 eV per atom on average in the coupling's effect on the formation energy.", "The hull is built from a list of measured and predicted phases of these elements, in the same method. Most of those were relaxed by a learned potential and then loosely by DFT, which in a few left the potential's cell as it was.", "In our tests the cohesive energies of 22 transition metals missed by 0.4 eV per atom on average, and a compound carries its elements' errors in proportion.", "The states at the Fermi level are averaged over about 0.1 eV.", "A label such as Au1 counts that element's sites, in the structure's order.", "The formation energy is relative to fcc Au, grey Sn and diamond Ge.", "Our list of phases has no other structure of this formula, so none was compared.", "r²SCAN puts grey tin, the reference for Sn, about 0.1 eV per atom too far below white tin, the metal (against the real difference in Mehl et al., arXiv:2010.07168). So a metal's formation energy can be about 0.1 eV too high for each Sn atom, as our fit to measured intermetallics also finds, with a wide scatter. That changes its energy above the hull only where elemental Sn is a competing phase."], "values": {"formation_energy_eV_per_atom": 0.06, "energy_above_hull_meV_per_atom": 97, "cohesive_energy_eV_per_atom": 3.4, "band_gap_eV": 0.0, "states_at_fermi_level_per_eV_per_atom": 0.33, "unenhanced_sommerfeld_coefficient_mJ_per_K2_per_mol_of_atoms": 0.78, "density_g_per_cm3": 14.49, "volume_Å3_per_atom": 19.26, "magnetic_order": "none", "formation_energy_with_spin_orbit_eV_per_atom": 0.071, "band_gap_with_spin_orbit_eV": 0.0, "states_at_fermi_level_with_spin_orbit_per_eV_per_atom": 0.34, "dimensions_of_bonding": 3, "is_polar": false, "nearest_neighbours_Å": {"Au–Ge": 2.66, "Au–Au": 2.95, "Au–Sn": 2.96}, "neighbours": {"Au1": "8 Au at 2.96 Å and 4 Sn at 3.13 Å", "Au2": "2 Ge at 2.66 Å (113° apart), 7 Au (1 at 2.95, 2 at 2.96 and 4 at 3.13 Å) and 2 Sn at 2.96 Å", "Sn": "12 Au (8 at 2.96 and 4 at 3.13 Å) [cuboctahedron]", "Ge": "8 Au at 2.66 Å [cube]"}, "lowest_mixture_of_other_formulas": [{"formula": "Au", "share_of_atoms": 0.571}, {"formula": "AuSn", "space_group": "P6_3/mmc", "share_of_atoms": 0.286, "formation_energy_eV_per_atom": -0.13, "structure_is_from": "the Materials Project"}, {"formula": "Ge", "share_of_atoms": 0.143}], "energy_above_that_mixture_meV_per_atom": 97}, "structure": {"cell": {"a": 4.427, "c": 6.88}, "sites": [["Au", "1a", 0, 0, 0], ["Au", "4i", 0, 0.5, 0.2855], ["Sn", "1c", 0.5, 0.5, 0], ["Ge", "1b", 0, 0, 0.5]], "relaxed_in": "r²SCAN", "before_relaxation": {"source": "a calculated one from the Alexandria database", "space_group": "P4/mmm", "cell": {"a": 4.486, "c": 6.94}, "sites": [["Au", "1a", 0, 0, 0], ["Au", "4i", 0, 0.5, 0.2852], ["Sn", "1c", 0.5, 0.5, 0], ["Ge", "1b", 0, 0, 0.5]]}}, "notes_on_the_results": {"notes": ["DFT reaches this structure both by itself and after a learned potential has taken the relaxation's first steps. No distortion of lower symmetry was looked for, except any that an order of spins or orbitals brings, so the crystal may be unstable against one.", "No lower state came from starting with parallel spins."]}, "run_times": {"relaxation_and_ground_state": ["The learned potential PET-MAD, first guess at the structure, which DFT may not use (7 atoms): 12 s on 4 vCPUs (AMD EPYC).", "Our DFT code, r²SCAN single point, 6 runs (7 atoms): from 7 s (256 k-points, light settings) to 15 s (256 k-points, spin-polarised, light settings) on 4 vCPUs (AMD EPYC), summing to 58 s.", "Our DFT code, r²SCAN relaxation, 3 runs (7 atoms): from 10 s (100 k-points, 4 steps) to 19 s (294 k-points, 7 steps) on 4 vCPUs (AMD EPYC), summing to 43 s.", "Our DFT code, r²SCAN single point with band energies (7 atoms, 384 k-points, bands at 160 k-points): 21 s on 4 vCPUs (AMD EPYC).", "Our DFT code, r²SCAN single point with density of states (7 atoms, 245 k-points, 1,960-point k-mesh for the density of states): 15 s on 4 vCPUs (AMD EPYC).", "Our DFT code, r²SCAN+SOC single point with density of states (7 atoms, 245 k-points, 1,960-point k-mesh for the density of states): 25 s on 16 vCPUs (AMD EPYC).", "Together these used 17 vCPU-minutes."]}}